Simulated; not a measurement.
{"formula": "HfTi4Fe5", "space_group": "P4/mmm", "property": "electric field gradients and quadrupole couplings", "method": {"name": "r²SCAN", "program": "dft", "known_error": "In our tests on 74 crystals, 83 quadrupole couplings of various elements lay typically 10% from the measured ones, and within 25% four times in five, though small ones can be far off."}, "notes": ["The gradients are for atoms at rest. Vzz is the tensor's principal value of largest size. A coupling is the size of eQVzz/h, for the isotope's tabulated quadrupole moment Q (Stone, IAEA, INDC(NDS)-0833, 2021). A site's number counts its element's sites in the structure's order.", "Spin–orbit coupling is left out, which can move the gradients at and beside Hf. In our tests it moved some heavy elements' by next to nothing, and Bi's in Bi₂Se₃ by over half.", "At Hf, Fe1, Fe2 and Fe3, a coarser mesh of k-points may change the gradient by up to a quarter, or by 0.04 × 10²¹ V/m² where it is small.", "The remaining notes are on the crystal's structure and ground state.", "r²SCAN puts the magnetic metals Cr, Fe and Co too low in energy beside many of their compounds, so one that has been made can seem unstable, most of all where that element is among its competing phases."], "caution": "Some of these results are doubtful; see the notes after them.", "structure": {"cell": {"a": 2.977, "c": 14.894}, "sites": [["Hf", "1a", 0, 0, 0], ["Ti", "2g", 0, 0, 0.2057], ["Ti", "2g", 0, 0, 0.402], ["Fe", "1d", 0.5, 0.5, 0.5], ["Fe", "2h", 0.5, 0.5, 0.1092], ["Fe", "2h", 0.5, 0.5, 0.3042]], "relaxed_in": "r²SCAN", "starting_structure": "a calculated one from the Alexandria database"}, "values": {"sites": {"Hf": {"Vzz_1e21_V_per_m2": -3.03, "asymmetry": 0.0, "isotope": "177Hf", "quadrupole_coupling_size_MHz": 247, "highest_NQR_line_MHz": 52.8}, "Ti1": {"Vzz_1e21_V_per_m2": -0.09, "asymmetry": 0.0, "Vzz_axis": "along c", "isotope": "49Ti", "quadrupole_coupling_size_MHz": 0.525, "highest_NQR_line_MHz": 0.113}, "Ti2": {"Vzz_1e21_V_per_m2": 0.06, "asymmetry": 0.0, "Vzz_axis": "along c", "isotope": "49Ti", "quadrupole_coupling_size_MHz": 0.333, "highest_NQR_line_MHz": 0.071}, "Fe1": {"Vzz_1e21_V_per_m2": -1.05, "asymmetry": 0.0}, "Fe2": {"Vzz_1e21_V_per_m2": 1.41, "asymmetry": 0.0}, "Fe3": {"Vzz_1e21_V_per_m2": -0.99, "asymmetry": 0.0}}}, "ground_state": {"method": "r²SCAN", "program": "dft", "energy_above_hull_meV_per_atom": 37, "magnetic_order": "none"}, "notes_on_the_results": {"notes": ["At Ti1, a coarser mesh of k-points changes the gradient by 20%.", "At Ti2, a coarser mesh of k-points changes the gradient by 32%."]}, "run_times": {"this_property": ["r²SCAN single point with electric field gradients (10 atoms, 3,136 k-points): 38 s on 16 vCPUs (AMD EPYC).", "r²SCAN single point with electric field gradients (10 atoms, 1,350 k-points): 48 s on 4 vCPUs (AMD EPYC).", "Together these used 13 vCPU-minutes."]}}